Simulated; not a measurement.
{"formula": "Mg2TeSe", "space_group": "I-42d", "property": "point defect", "of": {"defect": "Mg vacancy"}, "method": {"name": "r²SCAN+rVV10 supercell at one k-point, searched from several starting structures in PBEsol, corrected for its size, and set against HSE06's band edges", "program": "VASP 6.6.1, with our DFT code for the band edges and the permittivity, and pydefect 0.10.1 for the correction", "known_error": "This sort of defect wasn't checked systematically, but donors' levels deeper than 0.1 eV were 0.4 eV from measured ones on average, and anion vacancies' 0.6 eV, and localised holes were up to 0.8 eV too deep; formation energies were 0.5 eV off for Schottky and Frenkel pairs, nearly all in halides, and a like calculation of neutral oxygen vacancies was 0.8 eV off."}, "notes": ["Charges from +4 to −2 were calculated, in a supercell of 48 atoms whose images lie 11.6 Å apart. There, at one mean-value k-point, away from Γ, VASP relaxed 44 defect structures with PBEsol, and then, with r²SCAN+rVV10, the best at each charge that the defect held. A relaxation stops, often at its first step in the second functional, once it is predicted to gain under 4 meV more in the first or 8 meV in the second, and that gain is counted. One that runs out of steps may have up to 50 meV left. The size correction (after Kumagai and Oba) uses a static permittivity of 7.0 to 7.1 by axis.", "At a charge of 0 or above, the vacancy's holes can bond the anions around it in many ways. So further starting structures brought those anions together, or moved one towards the empty site. The most promising new structures, if any, were also relaxed in r²SCAN+rVV10, and count where it finds them clearly lower. A still lower one isn't ruled out.", "The remaining notes are on the crystal's structure and ground state.", "The gap in r²SCAN+rVV10 is typically 20 to 30% too narrow, by our tests.", "With spin–orbit coupling a gap in r²SCAN+rVV10 is usually too narrow, so it needn't be nearer the real one than the gap without."], "caution": "Some of these results are doubtful; see the notes after them.", "structure": {"cell": {"a": 6.189, "c": 12.314}, "sites": [["Mg", "8d", 0.2773, 0.25, 0.125], ["Te", "4a", 0, 0, 0], ["Se", "4b", 0, 0, 0.5]], "relaxed_in": "r²SCAN+rVV10", "starting_structure": "a calculated one from the Alexandria database"}, "values": {"host_band_gap_eV": 3.27, "stable_charges": [2, 0, -1, -2], "transition_levels": [{"charges": "+2/0", "above_valence_band_eV": 0.72, "below_conduction_band_eV": 2.54}, {"charges": "0/-1", "above_valence_band_eV": null, "below_conduction_band_eV": null}, {"charges": "-1/-2", "above_valence_band_eV": 1.94, "below_conduction_band_eV": 1.33, "kind": "hole localised at the defect"}], "formation_energy_with_fermi_level_at_valence_band_top_eV": {"+3": 1.52, "+2": 1.23, "+1": 2.08, "0": 2.67, "-1": 3.44, "-2": 5.38}, "formation_energy_with_fermi_level_in_mid_gap_eV": 1.8, "growth_for_these_energies": {"favours_the_defect": "most", "chemical_potentials_from_elements_at_0_K_eV": {"Mg": -1.97}, "in_equilibrium_with": ["the phases into which the crystal would decompose, in its place", "solid MgTe from the Materials Project", "solid MgTe₂ from the Materials Project"]}, "opposite_growth": {"chemical_potentials_from_elements_at_0_K_eV": {"Mg": 0.0}, "in_equilibrium_with": ["the phases into which the crystal would decompose, in its place", "elemental Mg"], "adds_to_formation_energy_eV": 1.97}, "unpaired_electrons": {"+2": 0, "0": 0, "-1": 1, "-2": 0}, "capture_of_a_carrier": {"charge_before": -1, "captures": "electron", "zero_phonon_line_eV": 1.33, "relaxation_energy_eV": 0.43, "mean_phonon_energy_meV": 26, "huang_rhys_factor": 16.3, "classical_barrier_to_nonradiative_capture_eV": 0.47, "emission_peak_if_radiative_eV": 0.9, "emission_width_at_300_K_eV": 0.37}}, "ground_state": {"method": "r²SCAN+rVV10", "program": "our DFT code", "energy_above_hull_meV_per_atom": 22, "magnetic_order": "none"}, "notes_on_the_results": {"notes": ["Aligned by the mean electrostatic potential, HSE06's valence-band top lies 0.29 eV below r²SCAN+rVV10's, and its conduction-band bottom 0.01 eV below r²SCAN+rVV10's, whose gap is 2.98 eV with the supercell's settings. These values leave out spin–orbit coupling, which narrows the ground state's gap by 0.17 eV. Unless it is said below, a deep level stays put while those edges move, so its depth changes by that edge's shift.", "The level (+2/0) takes more than one electron at once (negative U), and there the charge +1 lies 0.13 eV higher. The level (0/−1) isn't settled, since if the localised hole comes out too deep, it comes out too near the valence band. The crossing (0/−2) doesn't depend on that, and lies 1.35 eV above the valence-band top. At the level (−1/−2) the hole is localised on a single Te (one with 3 Mg neighbours). Its energy is taken from the orbital that it empties, in the distorted cell with that orbital filled, since r²SCAN would spread it out, and moves with the valence-band top from r²SCAN to HSE06.", "At a charge of −2, its 2 nearest Se (at first 2.58 Å away) move about 0.05 Å inwards, and its 2 nearest Te (at first 2.78 Å away) move about 0.15 Å inwards. At a charge of 0, one Te atom nearby moves 1.0 Å towards the site, and then has 2 Mg at 2.84 to 2.90 Å and 1 Te at 2.85 Å, while one other Te atom moves 0.5 Å. At a charge of +2, one Te atom nearby moves 3.4 Å, into the empty site, and then has 2 Se at 2.78 to 2.84 Å and 1 Te at 2.89 Å. At a charge of −1 the defect has the localised hole. 71% of its orbital is on one Te, with 10% on another Te nearby. The first Te's 3 bonds to Mg, of 2.71 Å, lengthen by between 0.10 and 0.14 Å. The Te moves 0.25 Å relative to those neighbours.", "These energies put the crystal 22 meV per atom above its competing phases of other formulas, which is within the functional's error, so it is taken as level with them, which narrows the chemical potentials' range or fixes them.", "At a charge of −1 the defect can capture an electron from the conduction-band bottom, which frees 1.33 eV. The atoms then move, by 4.4 amu^½ Å in mass-weighted distance, and give 0.43 eV to phonons, so the emission peaks at 0.90 eV. Of that relaxation, 0.11 eV is the correction for the cell's size, mostly for the ions' polarisation beyond it. The motion and its forces are only those within the cell. By the forces that set off that motion, the phonons' mean energy is 26 meV, and so the Huang–Rhys factor is 16. That makes the band 0.25 eV wide at half its height in the cold, and 0.37 eV at 300 K. The two states' parabolas cross 0.47 eV up, which is the classical barrier to capture without light. Any error in HSE06's gap passes into these energies. Stiff modes rule the phonons' mean energy, so the Huang–Rhys factor is a lower bound. In our tests in GaN, this method's emission peaks were 0.15 to 0.9 eV too low.", "These numbers aren't settled, and are only for information. Counted from the valence-band top, the runs put the level (0/−1) at 0.77 eV.", "With the Fermi level at the valence-band top, the formation energy is 2.32 eV at a charge of +4. By these runs that charge is never stable, and in a larger cell the defect may not keep it.", "With the Fermi level less than 0.58 eV below the conduction-band bottom its energy is below zero, so it would form until it had pushed the Fermi level back.", "The size correction reaches 1.7 eV, so the energy at a charge of +3 is less sure. At a charge of +2 it has in effect become Te on Mg's site beside a vacancy of Te. No barrier to that change was calculated, so a plain vacancy may persist, with other levels. Only the nearest neighbours are listed, so longer bonds may be left out. HSE06 often makes so wide a gap too narrow, by a few tenths of an eV or, in the widest, by over 2 eV, so levels may lie further from one edge or both than is given, and one just inside the true gap may be missed. The edges' error also passes into the formation energies of charged states, and of those with a shallow or localised carrier.", "The remaining notes are on the crystal's structure and ground state.", "An estimate puts this formula's other structure higher. It rests on a stored DFT result in our DFT code's r²SCAN, shifted by a fit to the scale of our DFT code's r²SCAN+rVV10. Only the shift depends on a structure that a learned potential relaxed."]}, "run_times": {"this_property": ["Our DFT code, r²SCAN single point, 2 runs (8 atoms): 7 s (36 k-points) and 9 s (144 k-points) on 4 vCPUs (AMD EPYC).", "Our DFT code, r²SCAN single point with band energies, 3 runs (8 atoms): from 10 s (36 k-points, bands at 9 k-points) to 12 s (36 k-points, bands at 49 k-points) on 4 vCPUs (AMD EPYC), summing to 33 s.", "Our DFT code, HSE06 single point with band energies (8 atoms, 3×3×3 k-mesh, bands at 2 k-points): 22 s on 16 vCPUs (AMD EPYC).", "Our DFT code, r²SCAN DFPT Γ-point phonons, permittivity and Born charges with their ground state (8 atoms, 36 k-points, further k-points of its own for the field's response): 87 s on 4 vCPUs (AMD EPYC).", "pydefect, finite-size charge corrections, 50 runs: 2 to 5 s each on 4 vCPUs (AMD EPYC), summing to 2.2 min.", "Its runs, timed or not, include those on the perfect crystal, and any on an element, but not those behind its hull of competing phases."]}}